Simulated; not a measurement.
{"formula": "ZrMn6Ge6", "space_group": "P6/mmm", "property": "dilute substitutional solute", "of": {"solute": "Ga"}, "method": {"name": "r²SCAN supercell, relaxed in a fixed cell and corrected for its strain", "program": "dft", "known_error": "In pure non-magnetic metals, plain r²SCAN missed 22 measured heats of solution by 0.13 eV on average and up to 0.5, 32 changes of volume by 0.6 Å³ and up to 3.8, with transition metals' the worst, and 18 bindings with a vacancy by 0.07 eV and up to 0.2, and all three heats at saturation were 0.3 to 0.7 eV too high; no compound was checked; no magnet was checked in this functional."}, "notes": ["One atom of Ga took the place of one of Ge or Mn or Zr in an antiferromagnetic supercell of 104 atoms that repeats every 10.2 Å, and the atoms were relaxed in the fixed cell. Each of five unlike sites was calculated.", "An element's sites are numbered in the order in which the structure lists them.", "The remaining notes are on the crystal's structure and ground state.", "r²SCAN can give a metal moments that are too large, or that the real one lacks, and can choose the wrong order."], "structure": {"cell": {"a": 5.104, "c": 8.147}, "sites": [["Zr", "1a", 0, 0, 0], ["Mn", "6i", 0.5, 0, 0.2499], ["Ge", "2c", "1/3", "2/3", 0], ["Ge", "2d", "1/3", "2/3", 0.5], ["Ge", "2e", 0, 0, 0.3393]], "relaxed_in": "r²SCAN", "starting_structure": "a measured one from the Crystallography Open Database"}, "values": {"replaces": "Ge", "site": ["Ge", "2d", "1/3", "2/3", 0.5], "heat_of_solution_from_its_element_eV": -0.13, "chemical_potential_of_the_replaced_atom_for_that_heat_from_its_element_eV": 0.0, "heat_of_solution_at_saturation_eV": 0.04, "change_of_volume_Å3_per_solute_atom": 0.5, "solute_moment_μB": 0.1}, "ground_state": {"method": "r²SCAN", "program": "dft", "energy_above_hull_meV_per_atom": 4, "magnetic_order": "antiferromagnetic"}, "notes_on_the_results": {"notes": ["Its heat of solution on Ge2 is −0.13 eV, counted from α-Ga (space group Cmce), so dissolving it gives off heat. That is for the growth of the host that favours the solute most, with a chemical potential, counted from the element at 0 K, of 0.00 eV for Ge, in equilibrium with elemental Ge. The heat would be 0.05 eV on Ge1, 0.06 eV on Ge3, 1.08 eV on Mn and 1.81 eV on Zr, in the growth that favours each. At saturation the heat on Ge2 is 0.04 eV, with chemical potentials, counted from the elements at 0 K, of −0.16 eV for Ga and 0.00 eV for Ge, in equilibrium with elemental Ge, solid Mn₅Ge₃ from the Materials Project and solid MnGa from the Materials Project. The higher the heat at saturation, the less dissolves.", "With the Ga on Ge2, relaxing moves the nearest atoms: 6 Mn by 0.02 Å outwards; 3 Ge by 0.04 Å inwards. The Ga stays on the site, and as nearest neighbours has 6 Mn at 2.54 Å and 3 Ge at 2.90 Å. By the cell's stress and the host's bulk modulus, each atom of Ga would swell the crystal by 0.5 Å³, or 4% of a mean atom's volume. The Ga has a moment of 0.11 μB. A real solute's may fluctuate or be screened, which this calculation can't show, and its size and heat depend on it. The cell has a net moment of 0.13 μB, along the solute's.", "On Ge1 the Ga would change the volume by +0.4 Å³, has next to no moment, and has 6 Mn at 2.53 Å, 3 Ge at 2.90 Å and 3 Zr at 2.96 Å. On Ge3 it would change the volume by +0.3 Å³, has a moment of 0.10 μB, and has 1 Ge at 2.59 Å, 6 Mn at 2.68 Å and 1 Zr at 2.77 Å. On Mn it would change the volume by +7.2 Å³, has next to no moment, and has 4 Mn at 2.52 Å and 6 Ge at 2.61 to 2.80 Å. On Zr it would change the volume by +2.5 Å³, has next to no moment, and has 8 Ge at 2.66 to 2.99 Å and 12 Mn at 3.27 Å.", "No site between the atoms was calculated. Each cell was relaxed again after the Ga had been pushed 0.3 Å off its place, so that no symmetry could hold it. That gained no more than 0.02 eV. A lower form may still have been missed. Zero-point motion and the entropy of vibrations are left out."]}, "run_times": {"this_property": ["Choice of a supercell: 2 s on 16 vCPUs (AMD EPYC).", "r²SCAN single point, 7 runs (spin-polarised): from 44 s (26 atoms, 576 k-points) to 9.7 min (104 atoms, 144 k-points) on 16 vCPUs (AMD EPYC), summing to 32 min.", "r²SCAN single point (104 atoms, 144 k-points, spin-polarised): 15 min on 32 vCPUs (Intel Xeon).", "r²SCAN relaxation in a fixed cell, 15 runs (104 atoms, 18 k-points, spin-polarised): from 2.1 min (4 steps) to 8.8 min (5 steps) on 16 vCPUs (AMD EPYC), summing to 71 min.", "Together these used 35 vCPU-hours.", "Its runs, timed or not, include those on the perfect crystal, but not any shared ones behind its elements' energies and its competing phases."]}}